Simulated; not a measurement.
{"formula": "NaTl2In3I6", "space_group": "C2/m", "property": "orbital make-up of the electronic states", "method": {"name": "r²SCAN+rVV10, with Löwdin's projections of the states", "program": "our DFT code", "known_error": "In our tests on 61 crystals, our DFT code and VASP agreed within 0.05 eV on a centre and 1 point on a share nine times in ten, but another choice of orbitals often changes a share by 10 to 60% of itself, and typically moves a centre by 0.1 eV, or by 0.3 for an early metal's d and 0.7 for a metal's p."}, "notes": ["Our DFT code projects the states on free atoms' orbitals, made orthogonal by Löwdin's method, and our own script averages over energy, so counts and shares are approximate.", "A shell's centre is the mean energy of the middle 80% of its filled states, over all its element's atoms, and its marks are the means around their 10% and 90% points. Its count includes its share of the bonds, so a formally empty shell has one too.", "Energies are from the valence-band top, and states are counted down to −17 eV. A shell may have gaps between its marks, so its centre is a mean and needn't be a level. Weight in a distant band can pull a mark far out, and the centre too.", "The shares of the highest filled and the lowest empty state are means over any states that are degenerate with them. Those within 0.3 eV can differ, since a flatter band nearby can outweigh that state.", "The rest of the states lies in shells that aren't named, such as most elements' outer s, or in no orbital, as between the atoms. Most metals' empty p shells aren't projected on, so their neighbours' counts and shares take in part of that weight.", "These states are calculated without spin–orbit coupling, which would split I 5p, In 5p and Tl 6p.", "The remaining notes are on the crystal's structure and ground state.", "Without spin–orbit coupling, the gap in r²SCAN+rVV10 of a halide of Tl or Pb is typically about 10% too narrow.", "With spin–orbit coupling a gap in r²SCAN+rVV10 is usually too narrow, so it needn't be nearer the real one than the gap without."], "caution": "The crystal's structure or ground state is in some doubt; see the notes after the results.", "values": {"filled_shells": {"Tl 6s": {"electrons_per_atom": 1.9, "centre_eV": -4.64, "lower_mark_eV": -5.8, "upper_mark_eV": -1.2}, "Tl 6p": {"electrons_per_atom": 1.0, "centre_eV": null, "lower_mark_eV": null, "upper_mark_eV": -1.1}, "In 5s": {"electrons_per_atom": 1.9, "centre_eV": -2.82, "lower_mark_eV": -4.8, "upper_mark_eV": -0.2}, "In 5p": {"electrons_per_atom": 1.0, "centre_eV": null, "lower_mark_eV": null, "upper_mark_eV": -1.5}, "I 5p": {"electrons_per_atom": 5.3, "centre_eV": -2.06, "lower_mark_eV": -3.8, "upper_mark_eV": -0.8}}, "shares_within_0.3_eV_of_the_valence_band_top_percent": {"I 5p": 56, "In 5s": 37, "Tl 6s": 2, "Tl 6p": 2, "In 5p": 1, "the rest": 2}, "shares_within_0.3_eV_of_the_conduction_band_bottom_percent": {"In 5p": 41, "Tl 6p": 40, "I 5p": 5, "In 5s": 2, "Tl 6s": 1, "the rest": 11}, "shares_of_the_highest_filled_state_percent": {"I 5p": 58, "In 5s": 39, "In 5p": 1, "Tl 6p": 1, "the rest": 1}, "shares_of_the_lowest_empty_state_percent": {"Tl 6p": 43, "In 5p": 42, "In 5s": 3, "I 5p": 2, "Tl 6s": 1, "the rest": 9}}, "structure": {"cell": {"a": 21.437, "b": 4.956, "c": 9.395, "beta": 113.9}, "sites": [["Na", "2a", 0, 0, 0], ["Tl", "4i", 0.3279, 0, 0.5872], ["In", "2c", 0, 0, 0.5], ["In", "4i", 0.3212, 0, 0.0707], ["I", "4i", 0.1547, 0, 0.1511], ["I", "4i", 0.1696, 0, 0.6679], ["I", "4i", 0.494, 0, 0.2312]], "relaxed_in": "r²SCAN+rVV10", "starting_structure": "a calculated one from the Alexandria database"}, "ground_state": {"method": "r²SCAN+rVV10", "program": "our DFT code", "energy_above_hull_meV_per_atom": 36, "magnetic_order": "none"}, "notes_on_the_results": {"notes": ["Part of Tl 6p lies far down, among the s bands, which pull its lower mark down to −12.3 eV, and can pull its centre too, which comes out at −3.97 eV, so neither is given as a value.", "Part of In 5p lies far down, among the s bands, which pull its lower mark down to −12.3 eV, and can pull its centre too, which comes out at −3.78 eV, so neither is given as a value.", "The remaining notes are on the crystal's structure and ground state.", "The crystal's relaxation moved far from the starting structure."]}, "run_times": {"this_property": ["Our DFT code, r²SCAN+rVV10 single point with density of states (12 atoms, 75 k-points, 1,008-point k-mesh for the density of states): 82 s on 16 vCPUs (Intel Xeon)."]}}